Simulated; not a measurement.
{"formula": "BaMgH3F", "space_group": "Cmcm", "property": "spin–orbit splittings at the band edges", "method": {"name": "r²SCAN with spin–orbit coupling", "program": "dft", "known_error": "In our tests on 11 semiconductors with no atom heavier than tellurium, r²SCAN's split-off energies were typically 5% under the measured ones (in Carrier and Wei, arXiv:cond-mat/0403409), while its gaps are usually too narrow, and its spin splittings have had only one test against measurement (Sakano et al., arXiv:1205.3005)."}, "notes": ["The bands, and so the gap, were made self-consistent with spin–orbit coupling, with no atom moved.", "The crystal has an inversion, which with time reversal keeps every level twofold, so no band's spins are split.", "Coordinates of k are in the reciprocal axes of the conventional cell.", "The remaining notes are on the crystal's structure and ground state.", "The gap in r²SCAN is typically 20 to 30% too narrow, by our tests."], "structure": {"cell": {"a": 4.163, "b": 13.703, "c": 5.647}, "sites": [["Ba", "4c", 0, 0.3636, 0.25], ["Mg", "4c", 0, 0.096, 0.25], ["H", "4a", 0, 0, 0], ["H", "8f", 0, 0.1899, 0.0093], ["F", "4c", 0, 0.5831, 0.25]], "relaxed_in": "r²SCAN", "starting_structure": "a calculated one, made by putting other elements into a structure from the Materials Project or the Crystallography Open Database and relaxing it with the learned potential PET-OMat"}, "values": {"r²SCAN_gap_without_the_coupling_eV": 2.23, "r²SCAN_gap_with_the_coupling_eV": 2.23, "valence_top_at": "zone-boundary point k = (0, 1, 0)", "conduction_bottom_at": "Γ", "valence_spin_splitting_meV": 0, "valence_spin_splitting_coefficient_α_eV_Å": 0, "conduction_spin_splitting_meV": 0, "conduction_spin_splitting_coefficient_α_eV_Å": 0}, "ground_state": {"method": "r²SCAN", "program": "dft", "energy_above_hull_meV_per_atom": 24, "magnetic_order": "none"}, "notes_on_the_results": {"notes": ["Without the coupling, neither edge is a threefold level that lies clear of the other bands, so no split-off energy is given."]}, "run_times": {"this_property": ["r²SCAN+SOC single point with band energies (12 atoms, 72 k-points, with a search for the band edges over many further k-points): 8 s on 16 vCPUs (Intel Xeon)."]}}